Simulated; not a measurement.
{"formula": "LaOs4Sb12", "space_group": "Im-3", "property": "optical response and colour of a metal", "method": {"name": "r²SCAN", "program": "dft", "known_error": "In our tests on 21 metals, its reflectance near 633 nm missed the measured one by 4 percentage points in the median, but by 19 to 28 in copper, TiN and AuAl₂, and in an earlier test by 38 in VN."}, "notes": ["The spectrum is that of independent particles, without local fields or spin–orbit coupling. The free electrons' damping isn't calculated, but taken as 0.1 eV. The transitions between bands are smeared by 0.1 eV, and their lifetimes, which would smooth peaks and dips, are left out.", "A reflectance is a flat surface's at normal incidence, and the colour is that of its mirror reflection in daylight. They and ε are means over polarisations. The film is free-standing and has that mean ε, and the sunlight is AM1.5G. The sphere is far smaller than the wavelength, and a value for a range is a mean over photon energy. The dip is the lowest clear local minimum from 390 to 750 nm, and its place is only rough.", "r²SCAN misplaces the f levels of La, so the transitions from or to them are unreliable.", "The lowest plasmon is taken as the first energy at which ε₁ rises through zero with an ε₂ under 2, or under 5 if that zero is sharp. The strongest peak of energy loss can lie far higher. Over 8 eV ε₁ often grazes zero, so the plasmon can be many eV wide, and another zero could have counted. Its energy hasn't been tested against measurement."], "values": {"unscreened_plasma_energy_of_free_electrons_eV": 1.82, "lowest_plasmon_eV": 16.33, "interband_onset_eV": null, "reflectance_percent": {"450 nm": 52, "550 nm": 49, "633 nm": 48, "650 nm": 48}, "permittivity_at_633_nm": {"ε1": 22, "ε2": 17}, "dip_in_reflectance": {"wavelength_nm": 720, "reflectance_percent": 46}, "interband_ε2": {"0.5 eV": 8.2, "0.75 eV": 2.0, "1 eV": 3.0, "1.25 eV": 4.9, "1.5 eV": 18, "2 eV": 18, "3 eV": 23, "5 eV": 13}, "colour_CIELAB": {"L*": 76, "a*": 1, "b*": -3, "C*": 3}, "sunlight_absorbed_by_an_opaque_piece_percent": 53, "daylight_through_a_10_nm_film_percent": 20, "absorption_of_a_small_sphere_in_water_um2_per_um3": {"400 to 700 nm": 6.8, "700 to 1350 nm": 1.8}, "mean_interband_ε2_from_800_to_2500_nm": 6.3}, "structure": {"cell": {"a": 9.367}, "sites": [["La", "2a", 0, 0, 0], ["Os", "8c", 0.25, 0.25, 0.25], ["Sb", "24g", 0, 0.1571, 0.3404]], "relaxed_in": "r²SCAN", "starting_structure": "a calculated one from the Materials Project"}, "ground_state": {"method": "r²SCAN", "program": "dft", "energy_above_hull_meV_per_atom": 0, "magnetic_order": "none"}, "notes_on_the_results": {"notes": ["The mean ε₁ first rises through zero at 0.49 eV, but with an ε₂ of 11 that is too damped to count as a plasmon. The lowest zero that is sharp, or has little loss, is the plasmon at 16.33 eV.", "Up to 8 eV, the mean ε₂ of the transitions between bands has a local peak of 25 at 2.8 eV. It is already over 1 at 0.3 eV, the lowest energy that is looked at, so no onset is given. A clear window, in which it stays under 1 just above the plasmon, is looked for only where the plasmon lies under 5 eV.", "Between 0.5 and 5 eV, a small sphere of it in water absorbs with its most prominent peak at 0.52 eV, where its cross-section for each volume is 4.4 μm² per μm³ and ε is 1.8 + 9.8i. By 5 eV that cross-section has risen further, to 42. The sphere's plasmon needs ε₁ near −3.5 and a small ε₂.", "The remaining notes are on the crystal's structure and ground state.", "The ground state's Fermi level lies about 0.5 eV below a gap of about 0.7 eV, with 1 hole between them for every 17 atoms."]}, "run_times": {"this_property": ["r²SCAN single point with independent-particle optics (17 atoms, 6×6×6 k-mesh, 274 bands, k·p interpolation between the k-points): 2.2 min on 4 vCPUs (AMD EPYC)."]}}